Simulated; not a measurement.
{"formula": "MgTiSiO5", "space_group": "Cc", "property": "band gap", "method": {"name": "HSE06, without phonons or spin–orbit coupling, but for the values that name the coupling", "program": "dft"}, "notes": ["HSE06's band edges were sought on its k-mesh, at points where the ground state's bands lie at or near their edges, and where its own levels pointed to a narrower gap. So a place that symmetry doesn't fix is usually taken from those bands, and is only rough.", "Coordinates of k are in the reciprocal axes of the conventional cell."], "caution": "The crystal's structure or ground state is in some doubt; see the notes after the results.", "structure": {"cell": {"a": 6.817, "b": 8.139, "c": 7.076, "beta": 115.12}, "sites": [["Mg", "4a", 0, 0.1771, 0], ["Ti", "4a", 0.0669, 0.5108, 0.3017], ["Si", "4a", 0.0835, 0.1583, 0.5641], ["O", "4a", 0.0647, 0.415, 0.0656], ["O", "4a", 0.1727, 0.2883, 0.4446], ["O", "4a", 0.2487, 0.0078, 0.681], ["O", "4a", 0.3795, 0.447, 0.901], ["O", "4a", 0.5221, 0.2451, 0.2336]], "relaxed_in": "r²SCAN", "starting_structure": "a calculated one from the Materials Project"}, "values": {"band_gap_eV": 4.73, "gap_type": "indirect", "valence_top_at": "near k = (0.31, 0.06, −0.01)", "conduction_bottom_at": "Γ", "least_direct_gap_eV": 4.77, "least_direct_gap_at": "near k = (0.19, 0, 0.05)", "band_gap_with_spin_orbit_eV": 4.73}, "ground_state": {"method": "r²SCAN", "program": "dft", "energy_above_hull_meV_per_atom": 62, "band_gap_eV": 3.45, "magnetic_order": "none"}, "notes_on_the_results": {"notes": ["Spin–orbit coupling doesn't change the gap in r²SCAN on this structure, and so is taken not to change HSE06's.", "The remaining notes are on the crystal's structure and ground state.", "The crystal's relaxation moved far from the starting structure."], "on_the_method": {"known_error": "In our tests on 35 oxides of early transition metals to which it gave over 4 eV, HSE06's gap was always wider than the measured one, mostly an edge of absorption, by 1.0 eV on average."}}, "run_times": {"this_property": ["HSE06 single point with band energies (16 atoms, 45 k-points, bands at 9 k-points): 15 s on 16 vCPUs (AMD EPYC).", "r²SCAN+SOC single point with band energies (16 atoms, 63 k-points, with a search for the band edges over many further k-points): 26 s on 16 vCPUs (AMD EPYC).", "Together these used 11 vCPU-minutes.", "Of these, the runs added for a study of the band edges with spin–orbit coupling (methods run: r²SCAN+SOC) used 6.9 vCPU-minutes.", "A calculation may also rest on runs that weren't added for it."]}}